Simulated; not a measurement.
{"molecule": "Hf(NMe2)3(OiPr)", "what": "How tris(dimethylamido)(isopropoxo)hafnium ionises, takes up an electron and breaks into ions, in the gas", "formula": "C9H25HfN3O", "ligands": {"NMe2": "dimethylamido", "OiPr": "isopropoxo"}, "about": "Each species is calculated as one molecule in vacuum, in its lowest form found. Molecules are chosen to fill series, and some have never been made.", "series": ["The ions of Hf(NMe2)3X, in the gas", "The ions of Hf(NMe2)ₙ(OiPr), in the gas", "The ions of Hf(NMe2)₄₋ₙ(OiPr)ₙ, in the gas", "Ions by the loss of NMe2 from Hf(NMe2)3X, in the gas", "Ions by the loss of X from Hf(NMe2)3X, in the gas", "Ions by the loss of OiPr from Hf(NMe2)ₙ(OiPr), in the gas"], "method": {"program": "PySCF 2.15.1, with density fitting. Our own code converges most of its orbitals, by direct minimisation, moves the atoms, and does some of its sums in a faster order.", "structures": "Relaxed in ωB97X-D3(BJ) and def2-TZVP (def2-SVP on C and H past 12 atoms), with core potentials beyond Kr, and with diffuse s and p functions for an anion. Differences of its forces gave the harmonic vibrations. Hirshfeld's charges and spins rest on spherical, spin-restricted Hartree–Fock atoms in their ground configurations, with fractional fillings.", "search": "A neutral's shapes, conformers and spins were searched with the learned potential OrbMol-v2, and then with DFT. Each ion was relaxed in its likely spins, first in def2-SVP, from the neutral's structure, from forms that the potential proposed and, with up to 8 atoms, from stretched and bent ones. NMe2⁺ also started with a hydrogen moved on to the radical's N, O or S. An ion is given in the lowest form that any start reached, even if its bonds changed. Other isomers weren't searched for, and may lie lower.", "energies": "Differences of single points on those structures, with all electrons and scalar relativity (X2C), in x2c-TZVPPall with diffuse s, p and d functions (on H, x2c-TZVPall with a diffuse s). Each electronic state is the lowest found in ωB97X-D3(BJ), and the other methods start from it. Open shells are unrestricted, and so is a singlet where that was found to lower it. The main method is ωB97M-V, whose VV10 term is added after convergence, and B2GP-PLYP is a double hybrid. Each species has the spin that is lowest in ωB97M-V, unless all three other functionals put another lower. PBE0, and r²SCAN more so, tend to spread a hole or an extra electron too widely, which makes such ions too stable. An anion counts only if it holds its electron, in ωB97M-V and at its own structure, since the energy of one that doesn't depends on the basis.", "shared_terms": "Every method's value includes the same spin–orbit shift, from two-component X2C with Boettger's screening, in a split-valence basis, with 30% exact and 70% non-collinear Slater exchange, whose spin part is scaled where a transition metal's spin would otherwise change. In tests that scaling itself lowered a state by up to 0.14 eV (2% of an ionisation energy), and which states had it isn't recorded. The shift can also miss much of a degenerate level's lowering, which matters most in small radicals of heavy metals. Adiabatic values and thresholds are for 0 K, with the same unscaled zero-point energies. Vertical ones have none. An affinity is positive where the anion lies below the neutral.", "neutrals_whose_search_was_refined_in_PBE0-D3(BJ)_in_dft": ["Hf(NMe2)3(OiPr)", "Hf(NMe2)2(OiPr)", "NMe2", "Hf(NMe2)3", "OiPr"]}, "checks_against_measurements": ["On 24 measured vertical ionisation energies of transition metals' compounds (d⁰ and d¹⁰ halides and oxides, metallocenes and two carbonyls), ωB97M-V is off by a mean of 0.22 eV (2.3%), which passes the limit of 5% that was set beforehand, as do its trends. It had no case like this one, so this counts as unchecked.", "On 23 measured adiabatic ionisation energies of transition metals' compounds (small oxides, carbonyls, Cp compounds and three monofluorides), ωB97M-V is off by a mean of 0.22 eV (2.9%), which passes the limit of 5% that was set beforehand, as do its trends. It had no case like this one, so this counts as unchecked.", "On 36 measured adiabatic electron affinities of transition metals' compounds (mostly oxides and carbonyls, with only two halides), ωB97M-V is off by a mean of 0.20 eV (9.8%), which passes the limit of 12% that was set beforehand, as do its trends. It had no case like this one, so this counts as unchecked.", "On 14 measured vertical detachment energies (two thirds of them of metal halides' closed-shell anions), ωB97M-V is off by a mean of 0.13 eV (2.7%), but that is too few to judge. It gave no value for 1 more. Its mean signed error is -2.0%, and its largest is 0.22 eV. Its differences between related molecules are 17% off, and 5 of the 5 that are clearly not zero have the right sign. The other methods' mean errors are PBE0-D3(BJ) 11.1% on 14, r²SCAN-D4 15.0% on 14, B2GP-PLYP-D3(BJ) 5.4% on 14, CCSD(T) 1.2% on 14.", "On 16 measured thresholds of dissociative ionisation (of halomethanes, three hydrides and three carbonyls), ωB97M-V is off by a mean of 0.25 eV (2.1%), which passes the limit of 3% that was set beforehand, as do its trends. It had no case like this one, so this counts as unchecked.", "Vertical affinities and the other thresholds have no check of their own."], "check_of_the_search": "120 of these molecules, of up to 25 atoms, were drawn at random and calculated again from other starts, with twice the search. Of 63 main-group ones, 59 kept their ionisation energies and adiabatic affinity within 0.05 eV (about 0.5% of an ionisation energy), and in 1 a value changed by over 0.2 eV or only one search found the ion. Of 57 with a transition metal, 54 kept their ionisation energies and adiabatic affinity within 0.05 eV (about 0.5% of an ionisation energy), and in none a value changed by over 0.2 eV or only one search found the ion.", "check_in_a_second_code": "Psi4 1.11 repeated ωB97M-V's single points for 56 small molecules drawn at random, from its own first guess and with no search for the electronic state. Of 99 adiabatic ionisation energies and affinities, 88 agree within 0.02 eV (about 0.2% of an ionisation energy, or 1% of an affinity), and 9 differ by over 0.1 eV. In 8 of those Psi4's total energies are the higher, as they would be if it stopped in a higher state. The median difference is 0.3 meV. ", "ionisation": {"vertical_ionisation_energy": {"eV": {"ωB97M-V": 7.69, "PBE0-D3(BJ)": 7.28, "r²SCAN-D4": 6.96, "B2GP-PLYP-D3(BJ)": 7.65}, "agreement": "They agree on its sign, and span 0.73 eV (9% of ωB97M-V's).", "of_which_eV": {"spin–orbit": -0.01}}, "adiabatic_ionisation_energy": {"eV": {"ωB97M-V": 6.98, "PBE0-D3(BJ)": 6.76, "r²SCAN-D4": 6.61, "B2GP-PLYP-D3(BJ)": 6.92}, "agreement": "They agree on its sign, and span 0.37 eV (5% of ωB97M-V's).", "of_which_eV": {"zero-point": 0.01, "spin–orbit": 0.0}}, "the_ion's_relaxation_from_the_neutral's_structure_in_ωB97M-V_eV": -0.74, "the_orbital_that_is_emptied_in_ωB97M-V": {"percent_on": {"N 2p": 69, "H 1s": 18, "Hf 5d": 6}, "rms_radius_Å": 1.7, "without_that_electron_it_is_a": "doublet"}}, "attachment": {"adiabatic_electron_affinity": {"eV": {"ωB97M-V": -0.68, "PBE0-D3(BJ)": -0.59, "r²SCAN-D4": -0.51, "B2GP-PLYP-D3(BJ)": -0.68}, "agreement": "They agree on its sign, and span 0.17 eV (25% of ωB97M-V's).", "of_which_eV": {"zero-point": 0.07, "spin–orbit": -0.03}}, "anion's_vertical_detachment_energy": {"eV": {"ωB97M-V": 0.41, "PBE0-D3(BJ)": 0.5, "r²SCAN-D4": 0.57, "B2GP-PLYP-D3(BJ)": 0.41}, "agreement": "They agree on its sign, and span 0.16 eV (39% of ωB97M-V's).", "of_which_eV": {"spin–orbit": 0.0}}, "the_extra_electron's_orbital_in_the_relaxed_anion_in_ωB97M-V": {"percent_on": {"Hf 5d": 42, "Hf 6s": 26, "N 2p": 4, "beyond the free atoms' filled and partly filled shells": 19}, "rms_radius_Å": 2.4, "without_that_electron_it_is_a": "singlet"}, "notes": ["At the neutral's structure, Hf(NMe2)3(OiPr)⁻ isn't bound in these calculations, so no vertical affinity is given.", "In ωB97M-V the anion lies above the neutral and a free electron, so it's at best metastable."]}, "breaking": {"a_threshold_is": "The least energy that an electron has to bring, for two parts at rest in their lowest forms. An ion can appear later than that, since no barrier or rate of breaking is calculated, and attachment happens only at the molecule's resonances, which aren't calculated either. A negative threshold means that the step gives out energy. To break a bond into neutrals or an ion pair, an electron usually has to excite the molecule first, which can take several eV more than the energy given. Only the breaks that are listed were calculated, and another, such as one within a ligand or the loss of H2 or HX, may need less.", "breaks": [{"parts": [{"species": "Hf(NMe2)2(OiPr)", "name": "bis(dimethylamido)(isopropoxo)hafnium", "spins": {"Hf(NMe2)2(OiPr)": "doublet", "Hf(NMe2)2(OiPr)⁺": "singlet", "Hf(NMe2)2(OiPr)⁻": "singlet"}, "in_ωB97M-V_eV": {"adiabatic ionisation energy": 5.38, "adiabatic electron affinity": 0.2}}, {"species": "NMe2", "name": "dimethylaminyl radical", "spins": {"NMe2": "doublet", "NMe2⁺": "singlet", "NMe2⁻": "singlet"}, "in_ωB97M-V_eV": {"adiabatic ionisation energy, to NMe2⁺ (rearranged)": 5.76, "adiabatic electron affinity": 0.47}, "notes": ["NMe2⁺ has 1 stretched or broken C–H bond (1.97 Å) and 1 new N–H contact at a bonding distance (1.02 Å).", "In the search's def2-SVP, the lowest form with the neutral's bonds is a triplet 3.2 eV higher, which may not be a minimum."]}], "thresholds": [{"bond dissociation energy at 0 K": "Hf(NMe2)3(OiPr) → Hf(NMe2)2(OiPr) + NMe2", "eV": {"ωB97M-V": 4.11, "PBE0-D3(BJ)": 3.91, "r²SCAN-D4": 3.82, "B2GP-PLYP-D3(BJ)": 4.16}, "agreement": "They agree on its sign, and span 0.34 eV (8% of ωB97M-V's).", "of_which_eV": {"zero-point": -0.11, "spin–orbit": 0.05}}, {"dissociative ionisation": "e⁻ + Hf(NMe2)3(OiPr) → Hf(NMe2)2(OiPr)⁺ + NMe2 + 2 e⁻", "eV": {"ωB97M-V": 9.48, "PBE0-D3(BJ)": 9.3, "r²SCAN-D4": 9.22, "B2GP-PLYP-D3(BJ)": 9.47}, "agreement": "They agree on its sign, and span 0.26 eV (3% of ωB97M-V's).", "of_which_eV": {"zero-point": -0.04, "spin–orbit": 0.01}, "dissociation_energy_of_Hf(NMe2)3(OiPr)⁺_into_these_in_ωB97M-V_eV": 2.5}, {"dissociative ionisation": "e⁻ + Hf(NMe2)3(OiPr) → Hf(NMe2)2(OiPr) + NMe2⁺ (rearranged) + 2 e⁻", "eV": {"ωB97M-V": 9.86, "PBE0-D3(BJ)": 9.79, "r²SCAN-D4": 9.81, "B2GP-PLYP-D3(BJ)": 9.89}, "agreement": "They agree on its sign, and span 0.10 eV (1% of ωB97M-V's).", "of_which_eV": {"zero-point": 0.04, "spin–orbit": 0.05}, "dissociation_energy_of_Hf(NMe2)3(OiPr)⁺_into_these_in_ωB97M-V_eV": 2.88}, {"dissociative attachment": "e⁻ + Hf(NMe2)3(OiPr) → Hf(NMe2)2(OiPr)⁻ + NMe2", "eV": {"ωB97M-V": 3.91, "PBE0-D3(BJ)": 3.8, "r²SCAN-D4": 3.74, "B2GP-PLYP-D3(BJ)": 3.93}, "agreement": "They agree on its sign, and span 0.19 eV (5% of ωB97M-V's).", "of_which_eV": {"zero-point": -0.18, "spin–orbit": 0.06}, "dissociation_energy_of_Hf(NMe2)3(OiPr)⁻_into_these_in_ωB97M-V_eV": 3.23}, {"dissociative attachment": "e⁻ + Hf(NMe2)3(OiPr) → Hf(NMe2)2(OiPr) + NMe2⁻", "eV": {"ωB97M-V": 3.64, "PBE0-D3(BJ)": 3.51, "r²SCAN-D4": 3.42, "B2GP-PLYP-D3(BJ)": 3.69}, "agreement": "They agree on its sign, and span 0.27 eV (7% of ωB97M-V's).", "of_which_eV": {"zero-point": -0.19, "spin–orbit": 0.05}, "dissociation_energy_of_Hf(NMe2)3(OiPr)⁻_into_these_in_ωB97M-V_eV": 2.96}, {"ion pair": "e⁻ + Hf(NMe2)3(OiPr) → Hf(NMe2)2(OiPr)⁺ + NMe2⁻ + e⁻", "eV": {"ωB97M-V": 9.02, "PBE0-D3(BJ)": 8.9, "r²SCAN-D4": 8.82, "B2GP-PLYP-D3(BJ)": 9.01}, "agreement": "They agree on its sign, and span 0.20 eV (2% of ωB97M-V's).", "of_which_eV": {"zero-point": -0.12, "spin–orbit": 0.01}}]}, {"parts": [{"species": "Hf(NMe2)3", "name": "tris(dimethylamido)hafnium", "spins": {"Hf(NMe2)3": "doublet", "Hf(NMe2)3⁺": "singlet", "Hf(NMe2)3⁻": "singlet"}, "in_ωB97M-V_eV": {"adiabatic ionisation energy": 5.23, "adiabatic electron affinity": 0.11}}, {"species": "OiPr", "name": "isopropoxyl radical", "spins": {"OiPr": "doublet", "OiPr⁺": "singlet", "OiPr⁻": "singlet"}, "in_ωB97M-V_eV": {"adiabatic ionisation energy, to OiPr⁺ (rearranged)": 5.56, "adiabatic electron affinity": 1.72}, "notes": ["OiPr⁺ has 1 stretched or broken C–H bond (1.89 Å) and 1 new O–H contact at a bonding distance (0.98 Å).", "In the search's def2-SVP, the lowest form with the neutral's bonds is a triplet 4.2 eV higher, which may not be a minimum."]}], "thresholds": [{"bond dissociation energy at 0 K": "Hf(NMe2)3(OiPr) → Hf(NMe2)3 + OiPr", "eV": {"ωB97M-V": 5.42, "PBE0-D3(BJ)": 5.17, "r²SCAN-D4": 5.14, "B2GP-PLYP-D3(BJ)": 5.49}, "agreement": "They agree on its sign, and span 0.35 eV (6% of ωB97M-V's).", "of_which_eV": {"zero-point": -0.08, "spin–orbit": 0.04}}, {"dissociative ionisation": "e⁻ + Hf(NMe2)3(OiPr) → Hf(NMe2)3⁺ + OiPr + 2 e⁻", "eV": {"ωB97M-V": 10.65, "PBE0-D3(BJ)": 10.4, "r²SCAN-D4": 10.39, "B2GP-PLYP-D3(BJ)": 10.65}, "agreement": "They agree on its sign, and span 0.26 eV (2% of ωB97M-V's).", "of_which_eV": {"zero-point": -0.01, "spin–orbit": 0.01}, "dissociation_energy_of_Hf(NMe2)3(OiPr)⁺_into_these_in_ωB97M-V_eV": 3.67}, {"dissociative ionisation": "e⁻ + Hf(NMe2)3(OiPr) → Hf(NMe2)3 + OiPr⁺ (rearranged) + 2 e⁻", "eV": {"ωB97M-V": 10.98, "PBE0-D3(BJ)": 10.82, "r²SCAN-D4": 10.83, "B2GP-PLYP-D3(BJ)": 11.08}, "agreement": "They agree on its sign, and span 0.26 eV (2% of ωB97M-V's).", "of_which_eV": {"zero-point": -0.03, "spin–orbit": 0.04}, "dissociation_energy_of_Hf(NMe2)3(OiPr)⁺_into_these_in_ωB97M-V_eV": 4.0}, {"dissociative attachment": "e⁻ + Hf(NMe2)3(OiPr) → Hf(NMe2)3⁻ + OiPr", "eV": {"ωB97M-V": 5.31, "PBE0-D3(BJ)": 5.06, "r²SCAN-D4": 5.06, "B2GP-PLYP-D3(BJ)": 5.28}, "agreement": "They agree on its sign, and span 0.25 eV (5% of ωB97M-V's).", "of_which_eV": {"zero-point": -0.17, "spin–orbit": 0.06}, "dissociation_energy_of_Hf(NMe2)3(OiPr)⁻_into_these_in_ωB97M-V_eV": 4.62}, {"dissociative attachment": "e⁻ + Hf(NMe2)3(OiPr) → Hf(NMe2)3 + OiPr⁻", "eV": {"ωB97M-V": 3.7, "PBE0-D3(BJ)": 3.54, "r²SCAN-D4": 3.47, "B2GP-PLYP-D3(BJ)": 3.71}, "agreement": "They agree on its sign, and span 0.24 eV (6% of ωB97M-V's).", "of_which_eV": {"zero-point": -0.13, "spin–orbit": 0.04}, "dissociation_energy_of_Hf(NMe2)3(OiPr)⁻_into_these_in_ωB97M-V_eV": 3.01}, {"ion pair": "e⁻ + Hf(NMe2)3(OiPr) → Hf(NMe2)3⁺ + OiPr⁻ + e⁻", "eV": {"ωB97M-V": 8.93, "PBE0-D3(BJ)": 8.78, "r²SCAN-D4": 8.72, "B2GP-PLYP-D3(BJ)": 8.88}, "agreement": "They agree on its sign, and span 0.21 eV (2% of ωB97M-V's).", "of_which_eV": {"zero-point": -0.06, "spin–orbit": 0.01}}]}], "notes": ["In ωB97M-V the lowest dissociative ionisation here is e⁻ + Hf(NMe2)3(OiPr) → Hf(NMe2)2(OiPr)⁺ + NMe2 + 2 e⁻, at 9.48 eV. It's the lowest in the other methods too.", "In ωB97M-V the lowest dissociative attachment here is e⁻ + Hf(NMe2)3(OiPr) → Hf(NMe2)2(OiPr) + NMe2⁻, at 3.64 eV. It's the lowest in the other methods too."]}, "structures": [{"species": "Hf(NMe2)3(OiPr)", "spin": "singlet", "in_ωB97X-D3(BJ)": {"parts": [{"part": "Hf", "count": 1, "Hirshfeld_charge_e": 0.72}, {"part": "NMe2", "count": 3, "distances_Å": {"Hf–N": 2.045}, "Hirshfeld_charge_e": -0.17}, {"part": "OiPr", "count": 1, "distances_Å": {"Hf–O": 1.952}, "Hirshfeld_charge_e": -0.22}], "angles_degrees": {"N–Hf–N": [107, 108, 109], "N–Hf–O": [110, 111, 112]}, "zero_point_energy_eV": 9.345, "atoms_Å": "Hf 0.000 0.000 0.000; C -2.481 -1.691 0.154; N -1.412 -1.283 -0.737; C -1.553 -1.815 -2.074; H -2.515 -2.791 0.285; H -2.344 -1.247 1.157; H -3.477 -1.368 -0.211; H -0.729 -1.463 -2.715; H -2.507 -1.502 -2.546; H -1.534 -2.923 -2.081; C 0.230 1.639 -2.447; N 1.025 0.791 -1.579; C 2.409 0.695 -1.985; H 0.606 2.681 -2.480; H -0.818 1.686 -2.093; H 0.201 1.260 -3.488; H 2.965 0.046 -1.290; H 2.907 1.686 -1.998; H 2.511 0.265 -3.002; C 1.483 -2.487 1.348; N 1.345 -1.069 1.103; C 2.304 -0.265 1.836; H 0.725 -3.047 0.778; H 1.353 -2.737 2.421; H 2.481 -2.862 1.045; H 2.208 -0.388 2.933; H 2.158 0.810 1.619; H 3.349 -0.510 1.561; C 0.075 3.048 2.550; C -1.095 2.646 1.655; C -1.363 3.680 0.564; O -0.847 1.393 1.075; H 0.989 3.172 1.945; H -0.127 3.999 3.068; H 0.263 2.272 3.308; H -2.003 2.556 2.285; H -1.608 4.663 0.997; H -2.204 3.360 -0.070; H -0.471 3.793 -0.075"}}, {"species": "Hf(NMe2)3(OiPr)⁺", "spin": "doublet", "⟨S²⟩_in_ωB97M-V": 0.76, "starts_relaxed": {"by the learned potential": 40, "by DFT": 3}, "in_ωB97X-D3(BJ)": {"parts": [{"part": "Hf", "count": 1, "Hirshfeld_charge_e": 0.77, "Hirshfeld_spin": 0.0}, {"part": "NMe2", "count": 1, "distances_Å": {"Hf–N": 2.244}, "Hirshfeld_charge_e": 0.4, "Hirshfeld_spin": 0.92}, {"part": "NMe2", "count": 1, "distances_Å": {"Hf–N": 2.015}, "Hirshfeld_charge_e": -0.06, "Hirshfeld_spin": 0.01}, {"part": "NMe2", "count": 1, "distances_Å": {"Hf–N": 2.0}, "Hirshfeld_charge_e": -0.01, "Hirshfeld_spin": 0.07}, {"part": "OiPr", "count": 1, "distances_Å": {"Hf–O": 1.904}, "Hirshfeld_charge_e": -0.11, "Hirshfeld_spin": 0.0}], "angles_degrees": {"N–Hf–N": [100, 105, 115], "N–Hf–O": [105, 112, 118]}, "zero_point_energy_eV": 9.354, "atoms_Å": "Hf 0.000 0.000 0.000; C -2.755 -1.617 0.379; N -1.632 -1.453 -0.510; C -1.620 -2.319 -1.661; H -2.717 -2.625 0.833; H -2.737 -0.859 1.174; H -3.704 -1.548 -0.183; H -0.704 -2.176 -2.248; H -2.497 -2.096 -2.297; H -1.712 -3.374 -1.345; C -0.010 1.442 -2.481; N 0.836 0.489 -1.767; C 2.092 0.229 -2.450; H 0.485 2.420 -2.615; H -0.948 1.633 -1.921; H -0.300 1.063 -3.477; H 2.718 -0.460 -1.864; H 2.666 1.161 -2.597; H 1.923 -0.220 -3.446; C 1.853 -2.170 0.421; N 1.141 -1.146 1.177; C 1.455 -1.135 2.596; H 1.565 -2.135 -0.649; H 1.614 -3.184 0.787; H 2.948 -2.034 0.466; H 1.191 -2.097 3.069; H 0.893 -0.335 3.102; H 2.532 -0.959 2.765; C -0.267 3.126 2.518; C -1.290 2.639 1.502; C -1.497 3.615 0.353; O -0.869 1.374 0.992; H 0.707 3.297 2.031; H -0.594 4.073 2.974; H -0.134 2.386 3.323; H -2.254 2.466 2.012; H -1.859 4.583 0.730; H -2.241 3.231 -0.362; H -0.548 3.790 -0.180"}}, {"species": "Hf(NMe2)3(OiPr)⁻", "spin": "doublet", "⟨S²⟩_in_ωB97M-V": 0.75, "starts_relaxed": {"by the learned potential": 40, "by DFT": 3}, "in_ωB97X-D3(BJ)": {"parts": [{"part": "Hf", "count": 1, "Hirshfeld_charge_e": 0.49, "Hirshfeld_spin": 0.69}, {"part": "NMe2", "count": 2, "distances_Å": {"Hf–N": 2.104}, "Hirshfeld_charge_e": -0.34, "Hirshfeld_spin": 0.03}, {"part": "NMe2", "count": 1, "distances_Å": {"Hf–N": 2.119}, "Hirshfeld_charge_e": -0.42, "Hirshfeld_spin": 0.14}, {"part": "OiPr", "count": 1, "distances_Å": {"Hf–O": 1.995}, "Hirshfeld_charge_e": -0.39, "Hirshfeld_spin": 0.1}], "angles_degrees": {"N–Hf–N": [94, 96, 116], "N–Hf–O": [96, 159]}, "zero_point_energy_eV": 9.277, "atoms_Å": "Hf 0.000 0.000 0.000; C 1.191 -2.810 -0.562; N 1.495 -1.477 -0.099; C 2.902 -1.319 0.168; H 1.715 -3.061 -1.513; H 0.109 -2.923 -0.735; H 1.487 -3.588 0.177; H 3.104 -0.321 0.585; H 3.528 -1.441 -0.746; H 3.271 -2.069 0.903; C 2.233 1.772 -1.002; N 1.328 1.646 0.120; C 1.539 2.702 1.073; H 2.105 2.734 -1.549; H 2.067 0.961 -1.733; H 3.302 1.723 -0.696; H 1.378 3.713 0.629; H 0.844 2.591 1.918; H 2.578 2.702 1.481; C -0.773 1.906 -2.448; N -0.813 0.596 -1.849; C -1.463 -0.360 -2.710; H -0.183 1.927 -3.393; H -0.323 2.631 -1.753; H -1.791 2.277 -2.706; H -0.949 -0.467 -3.693; H -2.519 -0.082 -2.932; H -1.486 -1.356 -2.239; C -3.870 -1.117 0.205; C -2.696 -1.612 1.055; C -2.734 -3.133 1.236; O -1.492 -1.235 0.480; H -3.834 -1.578 -0.797; H -3.801 -0.025 0.077; H -4.841 -1.361 0.672; H -2.782 -1.145 2.059; H -3.666 -3.460 1.730; H -1.877 -3.460 1.845; H -2.665 -3.632 0.254"}}], "run_times": ["ωB97X-D3(BJ) relaxations of a neutral species, with its vibrations, and its single points in four functionals and with spin–orbit coupling, and its ions at that structure, its Hartree–Fock orbitals and its dipole in small fields, in PySCF (39 atoms): 3,052 s on 32 vCPUs (AMD EPYC).", "search over the ions' shapes, conformers and spins, with the learned potential OrbMol-v2, 5 runs (9 to 39 atoms): 78 to 513 s each on 4 vCPUs (AMD EPYC).", "ωB97X-D3(BJ) relaxations of a cation, with its vibrations, and its single points in four functionals and with spin–orbit coupling, in PySCF (39 atoms): 4,341 s on 32 vCPUs (Intel Xeon).", "ωB97X-D3(BJ) relaxations of an anion, with its vibrations, and its single points in four functionals and with spin–orbit coupling, in PySCF (39 atoms): 5,083 s on 32 vCPUs (AMD EPYC).", "ωB97X-D3(BJ) relaxations of a neutral species, with its vibrations, and its single points in four functionals and with spin–orbit coupling, and its ions at that structure, its Hartree–Fock orbitals and its dipole in small fields, in PySCF, 2 runs (28 to 30 atoms): 3,269 to 3,734 s each on 16 vCPUs (AMD EPYC).", "ωB97X-D3(BJ) relaxations of a cation, with its vibrations, and its single points in four functionals and with spin–orbit coupling, in PySCF, 2 runs (28 to 30 atoms): 1,725 to 2,362 s each on 16 vCPUs (AMD EPYC).", "ωB97X-D3(BJ) relaxations of an anion, with its vibrations, and its single points in four functionals and with spin–orbit coupling, in PySCF, 2 runs (28 to 30 atoms): 2,866 to 4,727 s each on 16 vCPUs (AMD EPYC, Intel Xeon).", "ωB97X-D3(BJ) relaxations of a neutral species, with its vibrations, and its single points in four functionals and with spin–orbit coupling, and its ions at that structure, its Hartree–Fock orbitals and its dipole in small fields, in PySCF, 2 runs (9 to 11 atoms): 333 to 657 s each on 4 vCPUs (AMD EPYC).", "ωB97X-D3(BJ) relaxations of a cation, with its vibrations, and its single points in four functionals and with spin–orbit coupling, in PySCF, 2 runs (9 to 11 atoms): 185 to 291 s each on 4 vCPUs (AMD EPYC, Intel Xeon).", "ωB97X-D3(BJ) relaxations of an anion, with its vibrations, and its single points in four functionals and with spin–orbit coupling, in PySCF, 2 runs (9 to 11 atoms): 236 to 451 s each on 4 vCPUs (AMD EPYC)."]}